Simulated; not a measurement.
{"formula": "ThAu2Ge2", "space_group": "I4/mmm", "property": "relaxed structure and formation energy", "method": {"name": "r²SCAN", "program": "our DFT code", "known_error": "On alloys and other crystals with few anions or none in our tests, it missed measured formation enthalpies by 0.05 eV per atom and volumes by 1.5% on average. Its competing phases and elements may have used one too. Put on one zero, their energies agreed within 0.13 meV per atom in nine of ten, but about one magnetic run in fifty ended in another state."}, "notes": ["The values with spin–orbit coupling rest on a further run, with no atom moved. All the others leave it out. In our tests on ThN and ThTe, the coupling raised the formation energy by 0.01 eV per atom in our DFT code, but by 0.06 and 0.03 in VASP.", "The hull is built from a list of measured and predicted phases of these elements, in the same method. Most of those were relaxed by a learned potential and then loosely by DFT, which in a few left the potential's cell as it was.", "In our tests the cohesive energies of 22 transition metals missed by 0.4 eV per atom on average, and a compound carries its elements' errors in proportion.", "In our tests the cohesive energies of Th to Cm missed by up to 1 eV per atom.", "The states at the Fermi level are averaged over about 0.1 eV.", "The formation energy is relative to fcc Th, fcc Au and diamond Ge.", "Our list of phases has no other structure of this formula, so none was compared.", "Thorium has no stable isotope, so this crystal is radioactive."], "values": {"formation_energy_eV_per_atom": -0.47, "energy_above_hull_meV_per_atom": 72, "cohesive_energy_eV_per_atom": 4.58, "band_gap_eV": 0.0, "states_at_fermi_level_per_eV_per_atom": 0.31, "unenhanced_sommerfeld_coefficient_mJ_per_K2_per_mol_of_atoms": 0.73, "density_g_per_cm3": 12.54, "volume_Å3_per_atom": 20.43, "magnetic_order": "none", "formation_energy_with_spin_orbit_eV_per_atom": -0.48, "band_gap_with_spin_orbit_eV": 0.0, "states_at_fermi_level_with_spin_orbit_per_eV_per_atom": 0.3, "dimensions_of_bonding": 3, "is_polar": false, "nearest_neighbours_Å": {"Ge–Ge": 2.41, "Au–Ge": 2.62, "Th–Ge": 3.37}, "neighbours": {"Th": "8 Ge at 3.37 Å and 8 Au at 3.40 Å [2 more Ge at 3.95 Å]", "Au": "4 Ge at 2.62 Å, 4 Au at 3.15 Å and 4 Th at 3.40 Å", "Ge": "1 Ge at 2.41 Å, 4 Au at 2.62 Å and 4 Th at 3.37 Å [1 more Th at 3.95 Å]"}, "lowest_mixture_of_other_formulas": [{"formula": "ThAuGe", "space_group": "P3m1", "share_of_atoms": 0.373, "formation_energy_eV_per_atom": -0.825, "structure_is_from": "Alexandria"}, {"formula": "Th14Au51", "space_group": "P-6", "share_of_atoms": 0.351, "formation_energy_eV_per_atom": -0.667, "structure_is_from": "the Materials Project"}, {"formula": "Ge", "share_of_atoms": 0.276}], "energy_above_that_mixture_meV_per_atom": 72}, "structure": {"cell": {"a": 4.454, "c": 10.298}, "sites": [["Th", "2a", 0, 0, 0], ["Au", "4d", 0, 0.5, 0.25], ["Ge", "4e", 0, 0, 0.3831]], "relaxed_in": "r²SCAN", "before_relaxation": {"source": "a calculated one from the Materials Project", "space_group": "I4/mmm", "cell": {"a": 4.443, "c": 10.609}, "sites": [["Th", "2a", 0, 0, 0], ["Au", "4d", 0, 0.5, 0.25], ["Ge", "4e", 0, 0, 0.3848]]}}, "notes_on_the_results": {"notes": ["DFT reaches this structure both by itself and after a learned potential has taken the relaxation's first steps. No distortion of lower symmetry was looked for, except any that an order of spins or orbitals brings, so the crystal may be unstable against one.", "No lower state came from starting with parallel or opposed spins."]}, "run_times": {"relaxation_and_ground_state": ["The learned potential PET-MAD, first guess at the structure, which DFT may not use (5 atoms): 10 s on 4 vCPUs (AMD EPYC).", "Our DFT code, r²SCAN single point, 12 runs: from 6 s (5 atoms, 75 k-points, spin-polarised) to 35 s (10 atoms, 216 k-points, spin-polarised, light settings) on 4 vCPUs (AMD EPYC), summing to 2.5 min.", "Our DFT code, r²SCAN single point (10 atoms, 256 k-points, spin-polarised, light settings): 16 s on 16 vCPUs (AMD EPYC).", "Our DFT code, r²SCAN relaxation, 3 runs (5 atoms): from 11 s (147 k-points, 5 steps) to 20 s (400 k-points, 7 steps) on 4 vCPUs (AMD EPYC), summing to 44 s.", "Our DFT code, r²SCAN single point with band energies (5 atoms, 512 k-points, bands at 199 k-points): 18 s on 4 vCPUs (AMD EPYC).", "Our DFT code, r²SCAN single point with density of states (5 atoms, 243 k-points, 1,944-point k-mesh for the density of states): 13 s on 4 vCPUs (AMD EPYC).", "Our DFT code, r²SCAN+SOC single point with density of states (5 atoms, 243 k-points, 1,944-point k-mesh for the density of states): 15 s on 16 vCPUs (AMD EPYC).", "Together these used 24 vCPU-minutes."]}}